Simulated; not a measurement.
{"formula": "LiBaBiSe3", "space_group": "P2_1/m", "property": "band gap", "method": {"name": "HSE06, without phonons or spin–orbit coupling, but for the values that name the coupling", "program": "dft", "known_error": "In our tests on 56 compounds of Tl, Pb or Bi, HSE06 without spin–orbit coupling missed the measured gap by 0.5 eV on average, and was usually too wide."}, "notes": ["The change that spin–orbit coupling makes to the gap is from HSE06 made self-consistent with it.", "In our tests on 16 gaps under 4 eV, HSE06 with the coupling was 0.2 eV narrower than measured on average, and it can be 1 eV narrower in an ionic crystal.", "Coordinates of k are in the reciprocal axes of the conventional cell."], "values": {"band_gap_eV": 2.1, "gap_type": "direct", "valence_top_at": "zone-boundary point k = (0.5, 0, 0)", "conduction_bottom_at": "zone-boundary point k = (0.5, 0, 0)", "least_direct_gap_eV": 2.1, "band_gap_with_spin_orbit_eV": 1.48, "least_direct_gap_with_spin_orbit_eV": 1.48}, "structure": {"cell": {"a": 8.87, "b": 4.285, "c": 9.272, "beta": 104.97}, "sites": [["Li", "2e", 0.0881, 0.25, 0.0932], ["Ba", "2e", 0.1967, 0.25, 0.7462], ["Bi", "2e", 0.6735, 0.25, 0.6575], ["Se", "2e", 0.1071, 0.25, 0.3733], ["Se", "2e", 0.5525, 0.25, 0.328], ["Se", "2e", 0.7939, 0.25, 0.9803]], "relaxed_in": "r²SCAN+rVV10", "starting_structure": "a calculated one from the Alexandria database"}, "ground_state": {"method": "r²SCAN+rVV10", "program": "dft", "energy_above_hull_meV_per_atom": 18, "band_gap_eV": 1.8, "band_gap_with_spin_orbit_eV": 1.23, "magnetic_order": "none"}, "notes_on_the_results": {"notes": ["The conduction bands are as low at a point near k = (0.53, 0, −0.24), to within 0.01 eV."]}, "run_times": {"this_property": ["HSE06 single point with band energies, 2 runs (12 atoms): 26 s (12 k-points, bands at 4 k-points) and 29 s (30 k-points, bands at 8 k-points) on 16 vCPUs (Intel Xeon).", "HSE06+SOC single point with band energies (12 atoms, 12 k-points, bands at 4 k-points): 2.5 min on 16 vCPUs (Intel Xeon).", "Together these used 55 vCPU-minutes."]}}